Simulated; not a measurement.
{"formula": "SrSn3Te4", "space_group": "Cmmm", "property": "spin–orbit splittings at the band edges", "method": {"name": "r²SCAN with spin–orbit coupling", "program": "dft", "known_error": "In our tests on 11 semiconductors with no atom heavier than tellurium, r²SCAN's split-off energies were typically 5% under the measured ones (in Carrier and Wei, arXiv:cond-mat/0403409), while its gaps are usually too narrow, and its spin splittings have had only one test against measurement (Sakano et al., arXiv:1205.3005)."}, "notes": ["The bands, and so the gap, were made self-consistent with spin–orbit coupling, with no atom moved.", "The crystal has an inversion, which with time reversal keeps every level twofold, so no band's spins are split.", "Coordinates of k are in the reciprocal axes of the conventional cell.", "The remaining notes are on the crystal's structure and ground state.", "The ground state's two gaps alone don't show whether spin–orbit coupling has inverted the bands.", "With spin–orbit coupling a gap in r²SCAN+rVV10 is usually too narrow, unless the bands are inverted, so it needn't be nearer the real one than the gap without."], "caution": "Some of these results are doubtful; see the notes after them.", "structure": {"cell": {"a": 9.126, "b": 12.884, "c": 4.541}, "sites": [["Sr", "2a", 0, 0, 0], ["Sn", "2b", 0.5, 0, 0], ["Sn", "4f", 0.25, 0.25, 0.5], ["Te", "4h", 0.2579, 0, 0.5], ["Te", "4i", 0, 0.2541, 0]], "relaxed_in": "r²SCAN+rVV10", "starting_structure": "a calculated one from the Alexandria database"}, "values": {"r²SCAN_gap_without_the_coupling_eV": 0.36, "r²SCAN_gap_with_the_coupling_eV": 0.11, "valence_top_at": "Γ", "conduction_bottom_at": "zone-boundary point k = (0, 1, 0.5)", "valence_spin_splitting_meV": 0, "valence_spin_splitting_coefficient_α_eV_Å": 0, "conduction_spin_splitting_meV": 0, "conduction_spin_splitting_coefficient_α_eV_Å": 0}, "ground_state": {"method": "r²SCAN+rVV10", "program": "dft", "energy_above_hull_meV_per_atom": 42, "magnetic_order": "none"}, "notes_on_the_results": {"notes": ["In so narrow a gap the coupling may have inverted the bands, which this calculation doesn't check.", "Without the coupling, the conduction edge at the zone-boundary point k = (0, 1, 0.5) has three levels within 185 meV. With it, the second pair of levels there lies 380 meV higher than the first, and the third 513 meV higher. The closest fit to one threefold level has a split-off energy of 427 meV. That doesn't count as a value, since the coupling may have carried them past the other edge.", "Without the coupling, the valence edge isn't a threefold level that lies clear of the other bands, so it gets no split-off energy.", "The remaining notes are on the crystal's structure and ground state.", "In r²SCAN+rVV10, a gap as narrow as this crystal's is often half the real one, or less."]}, "run_times": {"this_property": ["r²SCAN single point, 2 runs (8 atoms): 7 s (32 k-points) and 10 s (128 k-points) on 4 vCPUs (AMD EPYC).", "r²SCAN single point with band energies (8 atoms, 96 k-points, bands at 102 k-points): 10 s on 16 vCPUs (AMD EPYC).", "r²SCAN single point with band energies, 2 runs (8 atoms, 96 k-points): 9 s (bands at 4 k-points) and 12 s (bands at 17 k-points) on 4 vCPUs (AMD EPYC).", "r²SCAN+SOC single point with band energies (8 atoms, 54 k-points, with a search for the band edges over many further k-points): 11 s on 16 vCPUs (AMD EPYC).", "Together these used 8.1 vCPU-minutes."]}}